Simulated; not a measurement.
{"formula": "LaBi3O4Br4", "space_group": "Amm2", "property": "band gap", "method": {"name": "HSE06, without phonons or spin–orbit coupling, but for the values that name the coupling", "program": "dft", "known_error": "In our tests on 56 compounds of Tl, Pb or Bi, HSE06 without spin–orbit coupling missed the measured gap by 0.5 eV on average, and was usually too wide."}, "notes": ["The change that spin–orbit coupling makes to the gap is from HSE06 made self-consistent with it.", "In our tests on 16 gaps under 4 eV, HSE06 with the coupling was 0.2 eV narrower than measured on average, and it can be 1 eV narrower in an ionic crystal.", "Coordinates of k are in the reciprocal axes of the conventional cell."], "caution": "The crystal's structure or ground state is in some doubt; see the notes after the results.", "values": {"band_gap_eV": 3.15, "gap_type": "indirect", "valence_top_at": "zone-boundary point k = (0.5, 0, 1)", "conduction_bottom_at": "zone-boundary point k = (0, 0, 1)", "least_direct_gap_eV": 3.26, "least_direct_gap_at": "zone-boundary point k = (0, 0, 1)", "band_gap_with_spin_orbit_eV": 2.71, "least_direct_gap_with_spin_orbit_eV": 2.81}, "structure": {"cell": {"a": 3.976, "b": 7.924, "c": 16.033}, "sites": [["La", "2a", 0, 0, 0], ["Bi", "2a", 0, 0, 0.4872], ["Bi", "4e", 0.5, 0.2468, 0.839], ["O", "2b", 0.5, 0, 0.4149], ["O", "2b", 0.5, 0, 0.9149], ["O", "4d", 0, 0.2422, 0.4141], ["Br", "2a", 0, 0, 0.2403], ["Br", "2a", 0, 0, 0.7426], ["Br", "4e", 0.5, 0.2469, 0.0888]], "relaxed_in": "r²SCAN+rVV10", "starting_structure": "a calculated one, made by putting other elements into a structure from the Materials Project or the Crystallography Open Database and relaxing it with the learned potential PET-OMat"}, "ground_state": {"method": "r²SCAN+rVV10", "program": "dft", "energy_above_hull_meV_per_atom": 4, "band_gap_eV": 2.62, "band_gap_with_spin_orbit_eV": 2.19, "magnetic_order": "none"}, "notes_on_the_results": {"notes": ["The remaining notes are on the crystal's structure and ground state.", "The crystal's relaxation moved far from the starting structure."]}, "run_times": {"this_property": ["HSE06 single point with band energies, 2 runs (12 atoms): 14 s (18 k-points, bands at 3 k-points) and 23 s (32 k-points, bands at 1 k-point) on 16 vCPUs (AMD EPYC).", "HSE06+SOC single point with band energies (12 atoms, 18 k-points, bands at 3 k-points): 2.6 min on 16 vCPUs (AMD EPYC).", "Together these used 52 vCPU-minutes."]}}